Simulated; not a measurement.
{"formula": "Eu(OH)2Cl", "space_group": "P2_1/m", "property": "refractive index and optical absorption", "method": {"name": "r²SCAN by independent particles, moved to HSE06's gap, without excitons, local fields, phonons or spin–orbit coupling", "program": "dft", "known_error": "We have no test on magnets, and in our tests on 54 other crystals with direct gaps over 1.2 eV, it missed the refractive index measured below the gap by 3% on average."}, "notes": ["Spin–orbit coupling, which is left out, splits a partly filled f shell, and may change the gap and this spectrum markedly.", "The onsets share the error of HSE06's gap. We have no test on trivalent europium, whose empty 4f level may set the gap, and in our tests on three chalcogenides of divalent europium, whose gaps start from 4f levels, HSE06 was 1 to 1.5 eV narrower than the measured gap.", "Coordinates of k are in the reciprocal axes of the conventional cell.", "The remaining notes are on the crystal's structure and ground state.", "r²SCAN puts Eu's filled 4f levels too high, which narrows the gap of a compound of divalent Eu or closes it, and its volume can be 5% too small. It also binds trivalent Eu too weakly, by about 0.6 eV for each Eu atom beyond its usual error, in our test against measurement.", "Beside the open 4f shell of trivalent Ce, Eu or Yb, the gap in r²SCAN usually opens at the 4f levels, and was 4 to 8 times too narrow in our tests on five oxides.", "r²SCAN can choose the wrong magnetic order, or give one to a crystal that really has none."], "caution": "Some of these results are doubtful; see the notes after them.", "values": {"refractive_index_at_long_wavelengths": 1.88, "electronic_permittivity": 3.52, "refractive_index_at_589_nm": 1.96, "refractive_index_at_589_nm_by_polarisation": {"at 50° from a": 1.89, "at 27° from c": 1.95, "along b": 2.04}, "birefringence_at_long_wavelengths": 0.092, "birefringence_at_589_nm": 0.144, "abbe_number": 9.0, "onset_of_direct_absorption_at_1_per_μm_eV": 2.88, "onset_above_band_gap_eV": 0.06, "onset_of_direct_absorption_at_10_per_μm_eV": 3.01, "direct_absorption_at_589_nm_per_μm": 0, "efficiency_of_an_ideal_solar_cell_0.5_μm_thick_by_direct_absorption_percent": 5.9}, "structure": {"cell": {"a": 6.124, "b": 3.804, "c": 6.797, "beta": 112.51}, "sites": [["Eu", "2e", 0.1898, 0.25, 0.3699], ["O", "2e", 0.0772, 0.25, 0.6672], ["O", "2e", 0.6045, 0.25, 0.4228], ["H", "2e", 0.2001, 0.25, 0.8083], ["H", "2e", 0.6139, 0.25, 0.2841], ["Cl", "2e", 0.7417, 0.25, 0.9363]], "relaxed_in": "r²SCAN", "starting_structure": "a calculated one, made by putting other elements into a structure from the Materials Project or the Crystallography Open Database and relaxing it with the learned potential PET-OMat"}, "ground_state": {"method": "r²SCAN", "program": "dft", "energy_above_hull_meV_per_atom": 0, "magnetic_order": "ferromagnetic", "kind_of_order_is_decided_in_this_method": false}, "notes_on_the_results": {"notes": ["Every transition is moved up by 2.54 eV, which makes the least direct gap 2.88 eV, as in HSE06. The band gap in HSE06 is 2.83 eV, and without phonons nothing is absorbed between the two.", "The transition across r²SCAN's least direct gap, at a point near k = (0.5, 0.22, 0), is weak: its Kane energy 2|p|²/m is 0.01 eV, as a mean over polarisations. No transition at that point up to 3.0 eV higher has a mean Kane energy of 1 eV.", "Some polarisation reaches 1 per μm at 2.88 eV, and at 2.99 eV all of them do, a spread of 0.10 eV. The first polarisation lies along b and the last at 10° from a, 90° apart.", "Up to 10 eV, the mean ε₂, smoothed by 0.1 eV, has a peak of 2.4 at 3.4 eV.", "Sunlight (AM1.5G) offers 2.9 mA/cm² above the band gap of 2.83 eV, of which a film 500 nm thick on a mirror, with no reflection at its front, absorbs 2.5 by direct transitions. With only the radiative loss of a perfect absorber with that gap, a film's efficiency would be 5.9%. That is as uncertain as the absorption near the edge.", "The shift exceeds the gap that it corrects, so the strength of the absorption near the edge is uncertain. Where that absorption is strong, the index is uncertain too, even at long wavelengths. In a magnet one shift for all transitions is crude, and those within an ion's own shell, which colour many such crystals, are missing. r²SCAN misplaces the f levels of Eu, so the transitions from or to them are unreliable.", "The remaining notes are on the crystal's structure and ground state.", "Its Eu has a moment of about 6 μB, which marks it as trivalent, or nearly so. The real trivalent ion has no moment in its ground state, since its orbital moment, which is left out here, cancels its spin. r²SCAN also puts its one empty majority-spin 4f level at or just above the Fermi level, which closes any real gap or makes it far too narrow.", "The magnetic order is undecided, since the lowest states are too close to rank with confidence.", "The gap depends on the order: in r²SCAN and on the same k-points, another state, with opposed spins and no net moment, has a gap that is 0.16 eV wider."]}, "run_times": {"this_property": ["HSE06 single point with band energies (12 atoms, 48 k-points, bands at 6 k-points, spin-polarised): 24 s on 16 vCPUs (AMD EPYC).", "r²SCAN single point with independent-particle optics (12 atoms, 288 k-points, 144-point k-mesh for the optics, 102 bands, k·p interpolation between the k-points, spin-polarised): 49 s on 16 vCPUs (AMD EPYC).", "r²SCAN single point with independent-particle optics (12 atoms, 288 k-points, 1 k-point for the optics, 39 empty bands, spin-polarised): 32 s on 16 vCPUs (AMD EPYC).", "Together these used 28 vCPU-minutes."]}}